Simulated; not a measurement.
{"formula": "Ca2Pt6Ge3", "space_group": "P-62m", "property": "Bader charges", "method": {"name": "r²SCAN, with Bader's analysis of the density", "program": "our DFT code", "known_error": "In our tests on over 100 crystals, our DFT code's and VASP's mean charges of an element differed by 0.01 e in the median, and by about 0.3 e at most, in perchlorates, where our DFT code's match a calculation with all the electrons."}, "notes": ["Sites are numbered by element in the order of the structure's list, and are given only where an element's atoms differ by 0.05 e or more.", "A Bader charge is not an oxidation state: in a salt it's usually smaller, and in an alloy it also counts how the atoms share the space.", "Our own script averages the atoms' charges, and gives any maximum of the density on a bond between two like atoms of a non-metal or metalloid to those atoms.", "Electrons between the atoms, as in an electride, count as an atom's unless the density has a maximum there.", "The values leave out spin–orbit coupling."], "structure": {"cell": {"a": 7.401, "c": 4.255}, "sites": [["Ca", "2c", "1/3", "2/3", 0], ["Pt", "3f", 0.2146, 0, 0], ["Pt", "3g", 0.7046, 0, 0.5], ["Ge", "3g", 0.379, 0, 0.5]], "relaxed_in": "r²SCAN", "starting_structure": "a calculated one from the Alexandria database"}, "values": {"mean_charges_e": {"Ca": 1.45, "Pt": -0.69, "Ge": 0.42}, "charges_of_unlike_sites_e": {"Pt1": -0.61, "Pt2": -0.77}, "mean_basin_volumes_Å3": {"Ca": 12.8, "Pt": 21.7, "Ge": 15.3}}, "ground_state": {"method": "r²SCAN", "program": "our DFT code", "energy_above_hull_meV_per_atom": 55, "magnetic_order": "none"}, "run_times": {"this_property": ["Our DFT code, r²SCAN single point with Bader charges (11 atoms, 588 k-points): 54 s on 4 vCPUs (Intel Xeon)."]}}